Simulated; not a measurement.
{"formula": "Ti2CoRhBi2", "space_group": "Pm", "property": "band gap under pressure", "method": {"name": "r²SCAN, from cells of slightly less and more volume with the shape and atoms relaxed, at 0 K", "program": "dft", "known_error": "In our tests of r²SCAN on nine mostly stiff crystals without moments, the gap's dE/d ln V was on average 1.0 eV from the measured one and its dE/dP 7 meV per GPa, though a soft crystal's error per GPa can be many times that."}, "notes": ["The slopes leave out spin–orbit coupling, which can change them.", "The remaining notes are on the crystal's structure and ground state.", "r²SCAN puts the magnetic metals Cr, Fe and Co too low in energy beside many of their compounds, so one that has been made can seem unstable, most of all where that element is among its competing phases."], "caution": "Some of these results are doubtful; see the notes after them.", "structure": {"cell": {"a": 7.491, "b": 4.314, "c": 14.355, "beta": 99.86}, "sites": [["Ti", "1a", 0, 0, 0], ["Ti", "1a", 0.2445, 0, 0.7494], ["Ti", "1a", 0.4931, 0, 0.4921], ["Ti", "1a", 0.7522, 0, 0.2503], ["Ti", "1b", 0.245, 0.5, 0.2503], ["Ti", "1b", 0.493, 0.5, 0.9996], ["Ti", "1b", 0.7464, 0.5, 0.7482], ["Ti", "1b", 0.9956, 0.5, 0.4913], ["Co", "1a", 0.0605, 0, 0.1883], ["Co", "1a", 0.3059, 0, 0.9374], ["Co", "1a", 0.81, 0, 0.4307], ["Co", "1b", 0.306, 0.5, 0.4305], ["Rh", "1a", 0.5578, 0, 0.6844], ["Rh", "1b", 0.0579, 0.5, 0.6856], ["Rh", "1b", 0.5604, 0.5, 0.1867], ["Rh", "1b", 0.8104, 0.5, 0.9371], ["Bi", "1a", 0.1223, 0, 0.3717], ["Bi", "1a", 0.3617, 0, 0.1216], ["Bi", "1a", 0.6105, 0, 0.8753], ["Bi", "1a", 0.868, 0, 0.6137], ["Bi", "1b", 0.131, 0.5, 0.8765], ["Bi", "1b", 0.367, 0.5, 0.6139], ["Bi", "1b", 0.6229, 0.5, 0.3768], ["Bi", "1b", 0.8832, 0.5, 0.1278]], "relaxed_in": "r²SCAN", "starting_structure": "a calculated one from the Open Quantum Materials Database"}, "values": {"gap_slope_with_pressure_meV_per_GPa": 3.5, "gap_slope_with_log_volume_eV": -0.48, "least_direct_gap_slope_with_log_volume_eV": -0.62, "hydrostatic_bulk_modulus_GPa": 136}, "ground_state": {"method": "r²SCAN", "program": "dft", "energy_above_hull_meV_per_atom": 10, "band_gap_eV": 0.76, "band_gap_with_spin_orbit_eV": 0.72, "magnetic_order": "none"}, "notes_on_the_results": {"notes": ["With 2% less and more volume (steps of 0.02 in ln V), and the shape and atoms relaxed, the pressure changes by +2.84 and −2.59 GPa, which is a bulk modulus of 136 GPa. Each 1% of volume changes a by 0.33%, b by 0.33% and c by 0.33%, and the angles too.", "The r²SCAN gap changes by +9 meV when squeezed and by −10 meV when stretched, so dE/d ln V is −0.48 eV and dE/dP is 3.5 meV per GPa.", "The least direct gap changes by +12 meV when squeezed and by −12 meV when stretched, so its dE/d ln V is −0.62 eV and its dE/dP is 4.5 meV per GPa.", "A slope of under 1 eV in the volume is within the method's error, so even its sign is unsure.", "The remaining notes are on the crystal's structure and ground state.", "The ground state's band edges weren't searched for again with spin–orbit coupling, so its gap with that may be too wide.", "Spin–orbit coupling narrows the gap in r²SCAN little, if at all. In our tests on such compounds of Pb, Bi or Po, that gap was typically 20 to 30% narrower than HSE06's, which may itself be too wide."]}, "run_times": {"this_property": ["r²SCAN relaxation in a fixed cell, 7 runs (24 atoms, 100 k-points): from 30 s (1 step) to 1.8 min (4 steps) on 16 vCPUs, summing to 8.2 min.", "r²SCAN single point with band energies, 3 runs (24 atoms, 60 k-points, bands at 35 k-points): 23 to 36 s each on 16 vCPUs (AMD EPYC), summing to 89 s.", "Together these used 2.6 vCPU-hours."]}}